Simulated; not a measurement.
{"formula": "SrGeSe2", "space_group": "C2/c", "property": "refractive index and optical absorption", "method": {"name": "r²SCAN+rVV10 by independent particles, moved to HSE06's gap, without excitons, local fields, phonons or spin–orbit coupling", "program": "dft", "known_error": "In our tests on 54 crystals with direct gaps over 1.2 eV, it missed the refractive index measured below the gap by 3% on average, while Abbe numbers were about a quarter too high, and absorption near the edge was often only half the measured."}, "notes": ["The onsets share the error of HSE06's gap. In our tests on 150 semiconductors to which it gave 1 to 4 eV, HSE06 missed the measured gap by 0.3 eV on average, and was up to about 1 eV too narrow in ionic ones.", "Coordinates of k are in the reciprocal axes of the conventional cell.", "The remaining notes are on the crystal's structure and ground state.", "The gap in r²SCAN+rVV10 is typically 20 to 30% too narrow, by our tests."], "caution": "Some of these results are doubtful; see the notes after them.", "structure": {"cell": {"a": 8.542, "b": 8.801, "c": 7.221, "beta": 123.76}, "sites": [["Sr", "4e", 0, 0.1305, 0.25], ["Ge", "4e", 0, 0.5868, 0.25], ["Se", "8f", 0.2224, 0.3998, 0.2384]], "relaxed_in": "r²SCAN+rVV10", "starting_structure": "a calculated one from the Alexandria database"}, "values": {"refractive_index_at_long_wavelengths": 2.77, "electronic_permittivity": 7.66, "refractive_index_at_589_nm": 3.27, "refractive_index_at_589_nm_by_polarisation": {"nearly perpendicular to the bc plane": 3.12, "along b": 3.34, "at 8° from c": 3.34}, "birefringence_at_long_wavelengths": 0.218, "birefringence_at_589_nm": 0.219, "abbe_number": null, "onset_of_direct_absorption_at_1_per_μm_eV": 2.02, "onset_above_band_gap_eV": 0.18, "onset_of_direct_absorption_at_10_per_μm_eV": 2.7, "direct_absorption_at_589_nm_per_μm": 1.7, "efficiency_of_an_ideal_solar_cell_0.5_μm_thick_by_direct_absorption_percent": 20.2}, "ground_state": {"method": "r²SCAN+rVV10", "program": "dft", "energy_above_hull_meV_per_atom": 87, "magnetic_order": "none"}, "notes_on_the_results": {"notes": ["Every transition is moved up by 0.34 eV, which makes the least direct gap 1.94 eV, as in HSE06. The band gap in HSE06 is 1.84 eV, and without phonons nothing is absorbed between the two.", "The transition across r²SCAN+rVV10's least direct gap, at a point near k = (0.05, 1, −0.23), is weak: its Kane energy 2|p|²/m is 0.50 eV, as a mean over polarisations. The first transition at that point whose mean Kane energy is 1 eV or more lies 0.35 eV higher.", "Some polarisation reaches 1 per μm at 1.96 eV, and at 2.70 eV all of them do, a spread of 0.74 eV. The first polarisation lies at 23° from a and the last perpendicular to the ab plane, 66° apart.", "Up to 9 eV, the mean ε₂, smoothed by 0.1 eV, has peaks of 11 at 3.4 eV and 11 at 4.6 eV.", "Light of 589 nm lies above the direct gap, so the index there is the real part of a complex one, which we haven't tested and which can change fast with the wavelength. The mean index rises by 0.2707 from 656 to 486 nm, for an Abbe number of 8.4, which doesn't count, since the crystal absorbs at or near those wavelengths.", "Sunlight (AM1.5G) offers 18.5 mA/cm² above the band gap of 1.84 eV, of which a film 500 nm thick on a mirror, with no reflection at its front, absorbs 14.3 by direct transitions. With only the radiative loss of a perfect absorber with that gap, a film's efficiency would be 20.2%.", "The remaining notes are on the crystal's structure and ground state.", "Another structure of this formula, one from OQMD in space group Pmc2_1, lies 45 meV per atom below the crystal."]}, "run_times": {"this_property": ["HSE06 single point with band energies (8 atoms, 45 k-points, bands at 6 k-points): 17 s on 16 vCPUs (AMD EPYC).", "r²SCAN+rVV10 single point with independent-particle optics (8 atoms, 75 k-points, 107 bands, k·p interpolation between the k-points): 57 s on 4 vCPUs (AMD EPYC).", "r²SCAN+rVV10 single point with independent-particle optics (8 atoms, 75 k-points, 1 k-point for the optics, 26 empty bands): 22 s on 4 vCPUs (AMD EPYC).", "Together these used 9.8 vCPU-minutes."]}}